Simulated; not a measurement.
{"formula": "Sr2Ag3Al5", "space_group": "Ibam", "property": "electric field gradients and quadrupole couplings", "method": {"name": "r²SCAN", "program": "dft", "known_error": "In our tests on 74 crystals, 83 quadrupole couplings of various elements lay typically 10% from the measured ones, and within 25% four times in five, though small ones can be far off."}, "notes": ["The gradients are for atoms at rest. Vzz is the tensor's principal value of largest size. A coupling is the size of eQVzz/h, for the isotope's tabulated quadrupole moment Q (Stone, IAEA, INDC(NDS)-0833, 2021). A site's number counts its element's sites in the structure's order."], "caution": "Some of these results are doubtful; see the notes after them.", "structure": {"cell": {"a": 11.252, "b": 12.477, "c": 6.248}, "sites": [["Sr", "8j", 0.2463, 0.1269, 0], ["Ag", "4a", 0, 0, 0.25], ["Ag", "8j", 0.1378, 0.3791, 0], ["Al", "4b", 0.5, 0, 0.25], ["Al", "8g", 0, 0.2591, 0.25], ["Al", "8j", 0.127, 0.8729, 0]], "relaxed_in": "r²SCAN", "starting_structure": "a calculated one from the Alexandria database"}, "values": {"sites": {"Sr": {"Vzz_1e21_V_per_m2": 2.44, "asymmetry": 0.02, "isotope": "87Sr", "quadrupole_coupling_size_MHz": 18.0, "highest_NQR_line_MHz": 3.0}, "Ag1": {"Vzz_1e21_V_per_m2": -2.78, "asymmetry": 0.94}, "Ag2": {"Vzz_1e21_V_per_m2": -1.97, "asymmetry": 0.87}, "Al1": {"Vzz_1e21_V_per_m2": -0.76, "asymmetry": 0.43, "Vzz_axis": "along a", "isotope": "27Al", "quadrupole_coupling_size_MHz": 2.7, "highest_NQR_line_MHz": 0.782}, "Al2": {"Vzz_1e21_V_per_m2": -1.33, "asymmetry": 0.12, "Vzz_axis": "at 59° to its shortest bond (to Ag)", "isotope": "27Al", "quadrupole_coupling_size_MHz": 4.73, "highest_NQR_line_MHz": 1.41}, "Al3": {"Vzz_1e21_V_per_m2": -0.59, "asymmetry": 0.56, "Vzz_axis": "at 48° to its shortest bond (to Ag)", "isotope": "27Al", "quadrupole_coupling_size_MHz": 2.1, "highest_NQR_line_MHz": 0.597}}}, "ground_state": {"method": "r²SCAN", "program": "dft", "energy_above_hull_meV_per_atom": 24, "magnetic_order": "none"}, "notes_on_the_results": {"notes": ["At Al3, a coarser mesh of k-points changes the gradient by 12%.", "By Löwdin's projections, Al1's p orbital along the axis of Vzz holds 0.88 electrons, and the two across it 0.75 each on average; Al2's p orbital along the axis of Vzz holds 0.84 electrons, and the two across it 0.72 each on average; Al3's p orbital along the axis of Vzz holds 0.82 electrons, and the two across it 0.80 each on average. These counts move charge from anions to cations, so they compare only between sites with like neighbours, and to about 0.03 electron. In our tests an imbalance of under 0.2 electron followed the gradient poorly.", "At Sr, Ag1 and Ag2, a coarser mesh of k-points may change the gradient by up to a quarter, or by 0.04 × 10²¹ V/m² where it is small.", "Where the asymmetry is near 1, Vzz's sign and axis say little."]}, "run_times": {"this_property": ["r²SCAN single point with electric field gradients, 2 runs (20 atoms): 19 s (256 k-points) and 25 s (500 k-points) on 16 vCPUs (AMD EPYC).", "r²SCAN single point (20 atoms, 256 k-points): 23 s on 16 vCPUs (AMD EPYC).", "Together these used 18 vCPU-minutes."]}}